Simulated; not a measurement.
{"defect": "a vacancy of O", "passivant": "N", "place": "0.3 Å into the amorphous HfO₂ from interface 1, amorphous HfO₂ under amorphous SiO₂", "stack": "amorphous HfO₂ on amorphous SiO₂", "series": ["the passivants of one O vacancy (at O71, a vacancy of O) in a stack of amorphous HfO₂ on amorphous SiO₂, by the passivant", "N at the O vacancy of amorphous SiO₂ in a stack of amorphous HfO₂ on amorphous SiO₂, by its depth at interface 1, amorphous HfO₂ under amorphous SiO₂", "N, at the vacancy that O71 leaves in a stack of amorphous HfO₂ on amorphous SiO₂, and in stacks of the same bonding, by the share of Zr among Hf and Zr"], "model": "The clean cell has 225 atoms and is 11.0 × 11.0 Å in the plane. It repeats 12 Å of amorphous HfO₂ and 12 Å of amorphous SiO₂, with no vacuum. The periodic stack has 12 Å of amorphous HfO₂ and 12 Å of amorphous SiO₂, with two abrupt interfaces and no hydrogen. Both glasses were melted and quenched together, with walls to keep their cations from mixing, on the learned potential NEP89, and then annealed on the learned potential PET-MAD, while a restraint kept the layers from polarising along the normal. This one was chosen from 12 that r²SCAN relaxed, by their energies, gaps, built-in fields and odd coordinations. r²SCAN aged it by keeping whichever of 441 local disturbances lowered it, and relaxed its atoms and its period at a fixed area. It is one model of many possible local structures.", "method": "Plane-wave PAW DFT in our DFT code, with waves that fade out about a cutoff of 510 eV and end at 561, the one k-point (¼, ¼, ¼) and 0.01 eV of Gaussian smearing. The meta-GGA r²SCAN and the screened hybrid HSE06 each relaxed all the atoms, at a fixed lattice. The learned potential PET-MAD, which knows no charge, relaxed 74 starts of the bare defect and 48 with the passivant, and proposed their forms. Rough neutral single points, and then the relaxed states' orbitals, suggested which charges could be stable with the Fermi level between about -0.8 and 6.6 eV on HSE06's scale below. No charge past ±4 was tried, nor past ±2 in a cell that differs from the clean one only by an O atom or an added H. This case is an exception, as its search went on to +5. r²SCAN relaxed the likeliest forms, and any that were built by rule, with the charge +2, +1, 0 or −1 when bare and +5, +3, +2, +1, 0, −1, −2 or −3 with the passivant. In each charge that the bare defect or the passivated one held, it also relaxed any new form among the lowest two that another learned potential found from those forms and 32 or more distortions. For the bare and the passivated defect that search had two rounds, whose starts and forms are counted together, repeats included. The second had more and other distortions, and handed up to twice as many forms to r²SCAN. There were also starts with the guest bonded to nearby O atoms, as nitrite, sulfite or selenite, and with any H of its own as a proton beside it. In the end, in the model of the images, one Gaussian and its dipole were replaced, unless that gave a lower energy, by three Gaussian charges of either sign, at the defect's centre and 4 Å above and below it, which add up to its own and are fitted to the far atoms' potential. The forms were then ranked again. HSE06 relaxed the lowest of them, and further starts. Each charge's lowest state was then solved again with a free spin and a search for lower electronic states. A charge counts only if it stays at the defect, and its periodic images are removed by this study's own solution of Komsa and Pasquarello's model for layered dielectrics. The single points are only of the charges that HSE06 holds. So small a cell can't show a shallow level. A layer's band edges are calculated apart, in the same functional on a k-mesh, and lined up by the potential at its inner atoms. They are the bulk material's, and lack a thin layer's confinement, though a monolayer's are those of the lone sheet. A crystal's have r²SCAN's shift from spin–orbit coupling, which nothing else has, and a glass's lie in the tails of its bands. No energy has vibrations or temperature.", "known_errors": "Against 10 measured activation energies of H₂'s reaction with dangling bonds and of the H's loss, with zero-point terms, HSE06 was 0.35 eV off on average (16% of their size). That missed our marks, but beat predicting no change between like cases. The others' mean misses were: HISS 0.36 eV (17%), r²SCAN 0.39 eV (18%). At the Si and Ge of a channel, its barriers counted from H₂ in the gas were on average 0.33 eV too low (21%), and its energies to free an H atom 0.48 eV too high (18%). Some of the measured barriers count from H₂ dissolved in the oxide, which could move that first error by 0.1 eV (6%) either way. Those are all in Si, SiGe, SiC or SiO₂, and no other material's, passivant's or step's energy was checked. r²SCAN's anharmonic X–H stretches were on average 2.6% from 12 measured ones, some of them on free surfaces. That failed our check, as it did no better between like cases than predicting no change. Against 10 measured levels of dangling bonds at Si and SiC under SiO₂, HSE06 was 0.58 eV off on average (28% of the gap). That failed our check, as it did no better between like cases than predicting no change. On Si its +1/0 levels were on average 0.31 eV too low (28%), and its 0/−1 levels 0.13 eV too high (12%). On SiC those of a C adatom over a second-layer C, which may not be the measured centre, were 2.01 eV too high (62%). Against 46 measured levels of main-group defects in bulk crystals, placed in the middle of such stacks' channels, HSE06 gave a value for 43, and was 0.13 eV off on average (7% of the gap). That missed our marks, but beat predicting no change between like cases. Against 24 measured levels of transition metals placed likewise, HSE06 was 0.18 eV off on average (13% of the gap). That passed our check. Against 9 measured levels in insulators, which are less surely assigned, HSE06 gave a value for 7, and was 0.54 eV off on average (8% of the insulator's calculated gap), mostly too low. That missed our marks, but beat predicting no change between like cases. Against 36 measured valence offsets at insulators, HSE06 was 0.73 eV off on average (36% of their size), mostly too low. That missed our marks, but beat predicting no change between like cases. HSE06's isotropic hyperfine couplings were a median of 22% from 9 measured ones. That missed our marks, but beat predicting no change between like cases. This stack's HSE06 barrier for holes from amorphous HfO₂ into amorphous SiO₂, as a mean over its interfaces, is 0.37 eV (36%) under the median of 2 laboratories' measurements. A 4×4 k-mesh moved r²SCAN's formation energies of seven defects by up to 0.03 eV (about 1%) in a stack on Si that is 12 Å wide, and a Si vacancy's by 0.18 eV (about 5%) in one of 11 Å. The search for forms had one round unless the method says two, and it can miss a lower one, above all in a glass. After one round, a harder search put some charge over 0.1 eV lower in r²SCAN in 18 of 70 random defects, by 0.55 eV on average (19% of those formation energies) and up to 1.3. After two, a third round did so in 8 of 50 others, by 0.47 eV on average (23% of those formation energies) and up to 1.0. A state with fewer than two unpaired electrons had our DFT code's light search for lower electronic states, and its standard one lowered none of 180 such states. In 139 defects, VASP's r²SCAN levels on the same structures differed by 0.02 eV on average (0.8% of the first layer's HSE06 gap). In 73 cases drawn at random, a wider search from another seed found a passivated form over 0.1 eV lower in r²SCAN for 21, by up to 3.44 eV (74% of its binding energy). In 69 cases, VASP's r²SCAN binding energy on the same structures differed by 0.03 eV on average (0.5%).", "notes": ["Bare: In charge +2 the atoms ended in different forms in HSE06 and r²SCAN, so part of their difference is one of structure.", "Bare: No vacancy was annealed. An ionic glass can close up around an ionised one, so charge +2 may reach lower forms, which would raise its levels. In two bulk cells of amorphous IGZO, anneals gained 0.5 to 0.9 eV, though much of that may have been the glass's own ageing.", "With the passivant: In HSE06 these atoms have left their sites in the clean stack, by up to 2.1 Å: in charge +5 and +4, N226. The energies and levels of such a charge include that rearrangement.", "With the passivant: In HSE06 the far atoms' potential fits the model of charge +5 poorly, so its correction is less sure.", "With the passivant: A level within about 1 eV of an edge of amorphous HfO₂ may be that of a carrier which the glass traps by itself, beside the defect.", "With the passivant: At a level outside the gap of amorphous HfO₂, one of the two charges would in time give its carrier to those bands. It stays at the defect here, since this thin cell's gap is wider or its own atoms hold it."], "conventions": "Edges, levels and orbitals count from each functional's own valence edge of amorphous HfO₂, where that layer comes nearest to the bare defect. A built-in field makes that edge vary with depth, which moves any energy that changes the charge. A binding energy is what it takes to remove the passivant, and a reaction energy is negative where passivation gives energy off. An energy at an edge or at mid-gap has the Fermi level there in amorphous HfO₂, and each defect in its lowest held charge. Atoms keep their numbers in the clean stack, added ones follow those, and z runs across the layers. Each near atom is at its periodic image nearest the defect, so a bond may cross the cell's edge. An IAO charge is an atom's charge in our DFT code's intrinsic atomic orbitals.", "band_edges_eV": {"HSE06": {"amorphous HfO₂": {"valence": 0.0, "conduction": 5.55}, "amorphous SiO₂": {"valence": -0.83, "conduction": 6.64}}, "HISS": {"amorphous HfO₂": {"valence": 0.0, "conduction": 6.36}, "amorphous SiO₂": {"valence": -0.94, "conduction": 7.61}}, "TASK": {"amorphous HfO₂": {"valence": 0.0, "conduction": 5.32}, "amorphous SiO₂": {"valence": -0.85, "conduction": 7.65}}, "r²SCAN": {"amorphous HfO₂": {"valence": 0.0, "conduction": 4.44}, "amorphous SiO₂": {"valence": -0.75, "conduction": 5.62}}}, "binding_energy_eV": {"against a free N atom": {"with both in charge +2": {"HSE06": 1.15, "HISS": 0.98, "r²SCAN": 1.19}, "with both in charge +1": {"HSE06": 4.19, "HISS": 4.05, "r²SCAN": 4.12}, "with both in charge 0": {"HSE06": 4.85, "HISS": 4.93, "r²SCAN": 5.08}, "at the valence edge": {"HSE06": 2.2, "HISS": 3.39, "r²SCAN": 1.19}, "at mid-gap": {"HSE06": 5.29, "HISS": 4.77, "r²SCAN": 6.14}}}, "reaction_energy_at_mid-gap_eV": {"exchanging atoms with N₂ molecules": {"r²SCAN": -1.35}, "from NH₃, giving off 3/2 H₂": {"r²SCAN": -0.36}}, "effect on the gap of amorphous HfO₂": {"bare, it has a deep level in the gap; with the passivant, it has a deep level in the gap, though the search didn't reach charge +7, which may be lower": ["HSE06", "HISS", "TASK", "r²SCAN"]}, "lowest_held_charges_as_the_Fermi_level_rises_through_that_gap": {"passivated": {"HSE06": ["+5", "+2", "+1", "−1"], "HISS": ["+5", "+2", "+1", "0", "−1"], "TASK": ["+2", "+1", "0", "−1"], "r²SCAN": ["+2", "+1", "0", "−1"]}}, "charge_transition_levels_eV": {"bare": {"+2/+1, which are never the lowest together in HSE06": {"HSE06": 3.96, "HISS": 4.51, "TASK": 3.78, "r²SCAN": 3.09}, "+2/0": {"HSE06": 3.14, "HISS": 3.71, "TASK": 2.85, "r²SCAN": 2.36}, "+1/0, which are never the lowest together in HSE06": {"HSE06": 2.31, "HISS": 2.91, "TASK": 1.91, "r²SCAN": 1.63}}, "passivated": {"+5/+4, which are never the lowest together in HSE06": {"HSE06": 0.52, "HISS": 0.93, "TASK": 0.01}, "+5/+2": {"HSE06": 0.35, "HISS": 0.8, "TASK": -0.5}, "+4/+3, which are never the lowest together in HSE06": {"HSE06": 0.9, "HISS": 1.64, "TASK": -0.58}, "+3/+2, which are never the lowest together in HSE06": {"HSE06": -0.37, "HISS": -0.16, "TASK": -0.91}, "+2/+1": {"HSE06": 0.93, "HISS": 1.44, "TASK": 0.24, "r²SCAN": 0.15}, "+1/0, which are never the lowest together in HSE06": {"HSE06": 1.65, "HISS": 2.04, "TASK": 0.86, "r²SCAN": 0.68}, "+1/−1": {"HSE06": 1.64, "HISS": 2.15, "TASK": 0.9, "r²SCAN": 0.78}, "0/−1, which are never the lowest together in HSE06": {"HSE06": 1.62, "HISS": 2.27, "TASK": 0.93, "r²SCAN": 0.88}}}, "agreement_of_the_functionals": {"spread_of_the_binding_energy_at_mid-gap": "1.37 eV, or 26% of HSE06's binding energy", "all_give_the_reaction_with_the_elements_one_sign": true}, "bare_at_mid-gap_in_HSE06": [{"charge": "+2", "net_spin_moment_mu_B": 0, "atoms": [{"atom": "Si131", "bonds_angstrom": {"O61": 1.587, "O83": 1.614, "O76": 1.637, "O209": 1.707}, "bond_angles_degrees": [88.8, 109.0, 111.6, 111.7, 114.9, 119.1], "iao_charge": 1.8, "iao_charge_in_the_clean_stack": 1.78}, {"atom": "Hf19", "bonds_angstrom": {"O100": 1.929, "O43": 1.95, "O47": 2.061, "O198": 2.067, "O209": 2.132}, "iao_charge": 1.58, "iao_charge_in_the_clean_stack": 1.55}, {"atom": "Hf10", "bonds_angstrom": {"O179": 1.916, "O177": 2.047, "O91": 2.052, "O215": 2.063, "O195": 2.161}, "iao_charge": 1.6, "iao_charge_in_the_clean_stack": 1.6}, {"atom": "O220", "bonds_angstrom": {"Hf17": 2.021, "Hf8": 2.079, "Hf25": 2.121}, "bond_angles_degrees": [109.6, 112.6, 122.4], "iao_charge": -0.77, "iao_charge_in_the_clean_stack": -0.79}, {"atom": "Hf11", "bonds_angstrom": {"O181": 1.987, "O84": 2.048, "O194": 2.132, "O163": 2.166, "O204": 2.167, "O65": 2.178}, "iao_charge": 1.6, "iao_charge_in_the_clean_stack": 1.6}, {"atom": "O69", "bonds_angstrom": {"Hf8": 2.096, "Hf20": 2.098, "Hf34": 2.117}, "bond_angles_degrees": [98.2, 103.2, 114.3], "iao_charge": -0.78, "iao_charge_in_the_clean_stack": -0.83}, {"atom": "Hf20", "bonds_angstrom": {"O106": 2.071, "O222": 2.094, "O69": 2.098, "O195": 2.125, "O109": 2.127, "O91": 2.136}, "iao_charge": 1.56, "iao_charge_in_the_clean_stack": 1.57}, {"atom": "O50", "bonds_angstrom": {"Hf40": 2.009, "Hf34": 2.058, "Hf14": 2.277}, "bond_angles_degrees": [92.4, 108.8, 147.5], "iao_charge": -0.77, "iao_charge_in_the_clean_stack": -0.78}], "distances_across_the_defect_angstrom": {"Si131–Hf19": 3.55}, "new_bonds_angstrom": {"Hf14–O50": 2.28, "Hf39–O105": 2.67, "Si131–O209": 1.71}, "broken_bonds_angstrom": {"Hf10–O220": 2.95, "Hf11–O69": 3.14, "Hf20–O50": 2.97, "Hf28–O89": 2.99, "Hf35–O43": 2.98}, "largest_move_of_a_host_atom_angstrom": {"within 5 Å": 1.68, "beyond": 0.57}, "included_correction_for_periodic_images_eV": 0.33}], "passivated_in_HSE06": [{"charge": "+5", "net_spin_moment_mu_B": 0, "atoms": [{"atom": "N226", "bonds_angstrom": {"O198": 1.191, "O209": 1.286, "Hf19": 2.388}, "bond_angles_degrees": [108.1, 114.8, 131.6], "iao_charge": 0.32}, {"atom": "Hf10", "bonds_angstrom": {"O179": 1.988, "O177": 2.054, "O91": 2.058, "O215": 2.101, "O195": 2.152, "O161": 2.272}, "iao_charge": 1.59, "iao_charge_in_the_clean_stack": 1.6}, {"atom": "O220", "bonds_angstrom": {"Hf17": 2.007, "Hf8": 2.051, "Hf25": 2.052}, "bond_angles_degrees": [108.2, 115.6, 131.9], "iao_charge_in_the_clean_stack": -0.79}, {"atom": "Hf11", "bonds_angstrom": {"O181": 1.99, "O84": 2.022, "O194": 2.126, "O65": 2.134, "O163": 2.193, "O204": 2.199}, "iao_charge": 1.59, "iao_charge_in_the_clean_stack": 1.6}, {"atom": "O69", "bonds_angstrom": {"Hf34": 2.036, "Hf20": 2.096, "Hf8": 2.105}, "bond_angles_degrees": [104.3, 121.8, 123.2], "iao_charge": -0.77, "iao_charge_in_the_clean_stack": -0.83}, {"atom": "Hf14", "bonds_angstrom": {"O64": 1.916, "O160": 2.053, "O98": 2.101, "O43": 2.102, "O86": 2.113, "O50": 2.361}, "iao_charge": 1.53, "iao_charge_in_the_clean_stack": 1.5}, {"atom": "O198", "bonds_angstrom": {"N226": 1.191, "Hf40": 2.345}, "bond_angles_degrees": [131.9], "iao_charge": -0.19, "iao_charge_in_the_clean_stack": -0.81}, {"atom": "Hf19", "bonds_angstrom": {"O100": 1.969, "O43": 1.984, "O47": 2.013, "O193": 2.015, "O83": 2.353, "N226": 2.388}, "iao_charge": 1.51, "iao_charge_in_the_clean_stack": 1.55}], "new_bonds_angstrom": {"Hf10–O161": 2.27, "Hf14–O50": 2.36, "Hf19–O83": 2.35, "Hf19–O193": 2.01, "Hf19–N226": 2.39, "Hf23–O58": 2.3, "Hf23–O191": 2.62, "Hf38–O103": 2.55, "Hf39–O105": 2.3, "Si131–O196": 1.71, "O198–N226": 1.19, "O209–N226": 1.29}, "broken_bonds_angstrom": {"Hf10–O220": 3.47, "Hf11–O69": 3.57, "Hf14–O198": 3.17, "Hf19–O198": 2.98, "Hf19–O209": 3.38, "Hf20–O50": 3.64, "Hf23–O83": 3.32, "Hf25–O198": 2.89, "Hf28–O89": 3.19, "Hf30–O64": 3.3, "Hf34–O193": 3.39, "Hf35–O43": 3.54, "Hf38–O109": 3.1, "Hf39–O84": 2.9}, "largest_move_of_a_host_atom_angstrom": {"within 5 Å": 1.44, "beyond": 0.89}, "localised_orbitals": [{"eV": 1.37, "spin": "both", "filling": 0.0, "share_on_the_near_atoms": 0.98, "largest_shares": {"N226": 0.45, "O198": 0.3, "O209": 0.13}}], "included_correction_for_periodic_images_eV": 1.73}, {"charge": "+4", "net_spin_moment_mu_B": 1, "atoms": [{"atom": "N226", "bonds_angstrom": {"O198": 1.305, "O209": 1.335, "Hf19": 2.256}, "bond_angles_degrees": [103.2, 109.3, 126.0], "iao_charge": 0.1}, {"atom": "Hf10", "bonds_angstrom": {"O179": 1.981, "O177": 2.064, "O91": 2.066, "O215": 2.081, "O195": 2.15, "O161": 2.374}, "iao_charge": 1.6, "iao_charge_in_the_clean_stack": 1.6}, {"atom": "O220", "bonds_angstrom": {"Hf17": 2.006, "Hf8": 2.069, "Hf25": 2.079}, "bond_angles_degrees": [108.3, 115.2, 127.7], "iao_charge": -0.74, "iao_charge_in_the_clean_stack": -0.79}, {"atom": "Hf11", "bonds_angstrom": {"O181": 1.977, "O84": 2.014, "O194": 2.116, "O65": 2.128, "O163": 2.209, "O204": 2.223}, "iao_charge": 1.58, "iao_charge_in_the_clean_stack": 1.6}, {"atom": "O69", "bonds_angstrom": {"Hf34": 2.036, "Hf20": 2.088, "Hf8": 2.11}, "bond_angles_degrees": [103.9, 120.6, 120.9], "iao_charge": -0.77, "iao_charge_in_the_clean_stack": -0.83}, {"atom": "Hf17", "bonds_angstrom": {"O194": 1.939, "O220": 2.006, "O219": 2.016, "O56": 2.054, "O211": 2.082}, "iao_charge": 1.56, "iao_charge_in_the_clean_stack": 1.56}, {"atom": "O78", "bonds_angstrom": {"Hf25": 1.972, "Hf3": 1.988}, "bond_angles_degrees": [109.1], "iao_charge": -0.75, "iao_charge_in_the_clean_stack": -0.78}, {"atom": "Hf19", "bonds_angstrom": {"O43": 1.98, "O100": 1.98, "O47": 1.999, "O193": 2.047, "N226": 2.256, "O83": 2.511}, "iao_charge": 1.53, "iao_charge_in_the_clean_stack": 1.55}], "new_bonds_angstrom": {"Hf10–O161": 2.37, "Hf14–O50": 2.32, "Hf19–O83": 2.51, "Hf19–O193": 2.05, "Hf19–N226": 2.26, "Hf23–O58": 2.29, "Hf23–O191": 2.78, "Hf39–O105": 2.28, "Si131–O196": 1.72, "O198–N226": 1.3, "O209–N226": 1.34}, "broken_bonds_angstrom": {"Hf10–O220": 3.33, "Hf11–O69": 3.41, "Hf17–O78": 2.87, "Hf19–O198": 2.85, "Hf19–O209": 3.23, "Hf20–O50": 3.3, "Hf23–O83": 3.21, "Hf28–O89": 3.18, "Hf34–O193": 3.36, "Hf35–O43": 3.32, "Hf39–O84": 2.86}, "largest_move_of_a_host_atom_angstrom": {"within 5 Å": 1.4, "beyond": 0.93}, "hirshfeld_spins": {"N226": 0.54, "O198": 0.19, "O209": 0.16}, "hyperfine_couplings_MHz": [{"atom": "N226", "isotope": "N-14", "isotropic": 43.8, "principal_values": [5.5, 6.8, 118.9]}, {"atom": "O198", "isotope": "O-17", "isotropic": -17.1, "principal_values": [-83.0, 14.5, 17.1]}, {"atom": "O209", "isotope": "O-17", "isotropic": -16.2, "principal_values": [-72.0, 10.9, 12.4]}, {"atom": "Hf19", "isotope": "Hf-177", "isotropic": 15.6, "principal_values": [10.8, 11.4, 24.7]}], "localised_orbitals": [{"eV": -0.74, "spin": "up", "filling": 1.0, "share_on_the_near_atoms": 0.83, "largest_shares": {"N226": 0.37, "O198": 0.2, "O209": 0.17}}, {"eV": 2.62, "spin": "down", "filling": 0.0, "share_on_the_near_atoms": 0.95, "largest_shares": {"N226": 0.51, "O198": 0.17, "O209": 0.14}}], "included_correction_for_periodic_images_eV": 1.15}, {"charge": "+3", "net_spin_moment_mu_B": 0, "atoms": [{"atom": "N226", "bonds_angstrom": {"O209": 1.211, "Si131": 1.882, "Hf19": 2.304}, "bond_angles_degrees": [107.6, 112.7, 136.1], "iao_charge": -0.08}, {"atom": "Hf9", "bonds_angstrom": {"O184": 2.034, "O160": 2.059, "O56": 2.06, "O113": 2.146, "O100": 2.191, "O163": 2.245}, "iao_charge": 1.61, "iao_charge_in_the_clean_stack": 1.58}, {"atom": "O204", "bonds_angstrom": {"Hf13": 2.067, "Hf12": 2.069, "Hf11": 2.154}, "bond_angles_degrees": [91.0, 131.6, 133.9], "iao_charge": -0.77, "iao_charge_in_the_clean_stack": -0.78}, {"atom": "Hf11", "bonds_angstrom": {"O181": 2.007, "O84": 2.034, "O163": 2.079, "O65": 2.151, "O204": 2.154, "O194": 2.156}, "iao_charge": 1.59, "iao_charge_in_the_clean_stack": 1.6}, {"atom": "O69", "bonds_angstrom": {"Hf34": 2.038, "Hf8": 2.075, "Hf20": 2.107}, "bond_angles_degrees": [103.3, 114.7, 122.3], "iao_charge": -0.76, "iao_charge_in_the_clean_stack": -0.83}, {"atom": "Hf17", "bonds_angstrom": {"O194": 1.942, "O219": 2.02, "O56": 2.028, "O220": 2.077, "O211": 2.084}, "iao_charge": 1.56, "iao_charge_in_the_clean_stack": 1.56}, {"atom": "O78", "bonds_angstrom": {"Hf25": 1.959, "Hf3": 1.979}, "bond_angles_degrees": [112.1], "iao_charge": -0.74, "iao_charge_in_the_clean_stack": -0.78}, {"atom": "Hf19", "bonds_angstrom": {"O43": 1.981, "O100": 1.994, "O47": 2.044, "O198": 2.056, "O193": 2.125, "N226": 2.304}, "iao_charge": 1.44, "iao_charge_in_the_clean_stack": 1.55}], "new_bonds_angstrom": {"Hf9–O100": 2.19, "Hf14–O50": 2.23, "Hf19–O193": 2.13, "Hf19–N226": 2.3, "Hf39–O105": 2.27, "O44–Si136": 1.89, "Si131–N226": 1.88, "O209–N226": 1.21}, "broken_bonds_angstrom": {"Hf9–O204": 3.0, "Hf11–O69": 3.54, "Hf17–O78": 3.03, "Hf19–O209": 2.91, "Hf20–O50": 3.42, "Hf28–O89": 3.2, "Hf34–O193": 3.3, "Hf40–O198": 3.0}, "largest_move_of_a_host_atom_angstrom": {"within 5 Å": 1.02, "beyond": 0.6}, "localised_orbitals": [{"eV": 0.26, "spin": "both", "filling": 0.0, "share_on_the_near_atoms": 0.98, "largest_shares": {"N226": 0.52, "O209": 0.34}}], "included_correction_for_periodic_images_eV": 0.78}, {"charge": "+2", "net_spin_moment_mu_B": 1, "atoms": [{"atom": "N226", "bonds_angstrom": {"O209": 1.357, "Si131": 1.779, "Hf19": 2.218}, "bond_angles_degrees": [71.1, 108.9, 149.1], "iao_charge": -0.34}, {"atom": "Hf11", "bonds_angstrom": {"O181": 1.998, "O84": 2.049, "O194": 2.131, "O163": 2.136, "O204": 2.15, "O65": 2.184}, "iao_charge": 1.6, "iao_charge_in_the_clean_stack": 1.6}, {"atom": "O69", "bonds_angstrom": {"Hf8": 2.083, "Hf20": 2.109, "Hf34": 2.124}, "bond_angles_degrees": [97.6, 103.4, 112.1], "iao_charge": -0.78, "iao_charge_in_the_clean_stack": -0.83}, {"atom": "Hf20", "bonds_angstrom": {"O106": 2.084, "O222": 2.103, "O69": 2.109, "O109": 2.116, "O195": 2.119, "O91": 2.136}, "iao_charge": 1.57, "iao_charge_in_the_clean_stack": 1.57}, {"atom": "O50", "bonds_angstrom": {"Hf40": 1.996, "Hf34": 2.055, "Hf14": 2.341}, "bond_angles_degrees": [90.8, 107.7, 147.7], "iao_charge": -0.77, "iao_charge_in_the_clean_stack": -0.78}, {"atom": "Hf28", "bonds_angstrom": {"O75": 2.004, "O115": 2.026, "O216": 2.034, "O183": 2.049, "O92": 2.117, "O212": 2.371}, "iao_charge": 1.59, "iao_charge_in_the_clean_stack": 1.59}, {"atom": "O89", "bonds_angstrom": {"Hf26": 1.98, "Hf2": 2.226, "Hf31": 2.233}, "bond_angles_degrees": [88.3, 109.5, 147.9], "iao_charge": -0.77, "iao_charge_in_the_clean_stack": -0.8}], "new_bonds_angstrom": {"Hf14–O50": 2.34, "Hf19–N226": 2.22, "Si131–N226": 1.78, "O209–N226": 1.36}, "broken_bonds_angstrom": {"Hf11–O69": 3.12, "Hf20–O50": 2.87, "Hf28–O89": 2.94}, "largest_move_of_a_host_atom_angstrom": {"within 5 Å": 0.88, "beyond": 0.48}, "hirshfeld_spins": {"N226": 0.62, "O209": 0.25}, "hyperfine_couplings_MHz": [{"atom": "O209", "isotope": "O-17", "isotropic": -30.7, "principal_values": [-123.8, 14.4, 17.4]}, {"atom": "N226", "isotope": "N-14", "isotropic": 37.1, "principal_values": [-1.4, 0.0, 112.8]}, {"atom": "O83", "isotope": "O-17", "isotropic": -16.5, "principal_values": [-23.0, -13.3, -13.1]}, {"atom": "Si131", "isotope": "Si-29", "isotropic": 14.1, "principal_values": [10.3, 15.4, 16.5]}], "localised_orbitals": [{"eV": 1.96, "spin": "down", "filling": 0.0, "share_on_the_near_atoms": 0.98, "largest_shares": {"N226": 0.6, "O209": 0.23}}], "included_correction_for_periodic_images_eV": 0.39}, {"charge": "+1", "net_spin_moment_mu_B": 0, "atoms": [{"atom": "N226", "bonds_angstrom": {"O209": 1.539, "Si131": 1.713, "Hf19": 2.093}, "bond_angles_degrees": [67.8, 104.6, 137.1], "iao_charge": -0.67}], "new_bonds_angstrom": {"Hf19–N226": 2.09, "Si131–N226": 1.71, "O209–N226": 1.54}, "largest_move_of_a_host_atom_angstrom": {"within 5 Å": 0.6, "beyond": 0.17}, "localised_orbitals": [{"eV": 0.04, "spin": "both", "filling": 1.0, "share_on_the_near_atoms": 0.96, "largest_shares": {"N226": 0.61, "O209": 0.2}}], "included_correction_for_periodic_images_eV": 0.09}, {"charge": "0", "net_spin_moment_mu_B": 1, "atoms": [{"atom": "N226", "bonds_angstrom": {"Si131": 1.721, "Hf19": 2.191, "Hf8": 2.566}, "bond_angles_degrees": [93.4, 113.4, 147.4], "iao_charge": -0.77}], "new_bonds_angstrom": {"Hf8–N226": 2.57, "Hf19–N226": 2.19, "Si131–N226": 1.72}, "largest_move_of_a_host_atom_angstrom": {"within 5 Å": 0.34, "beyond": 0.36}, "hirshfeld_spins": {"N226": 0.75}, "hyperfine_couplings_MHz": [{"atom": "N226", "isotope": "N-14", "isotropic": 24.0, "principal_values": [-15.2, -14.3, 101.6]}, {"atom": "Si131", "isotope": "Si-29", "isotropic": 35.5, "principal_values": [32.8, 36.0, 37.7]}, {"atom": "O83", "isotope": "O-17", "isotropic": -23.0, "principal_values": [-31.1, -19.1, -18.9]}, {"atom": "Hf19", "isotope": "Hf-177", "isotropic": -21.0, "principal_values": [-22.8, -21.0, -19.1]}], "localised_orbitals": [{"eV": -0.2, "spin": "down", "filling": 1.0, "share_on_the_near_atoms": 0.57, "largest_shares": {"N226": 0.37, "O119": 0.07, "O43": 0.06}}, {"eV": 2.76, "spin": "down", "filling": 0.0, "share_on_the_near_atoms": 0.96, "largest_shares": {"N226": 0.68}}], "included_correction_for_periodic_images_eV": 0.0}, {"charge": "−1", "net_spin_moment_mu_B": 0, "atoms": [{"atom": "N226", "bonds_angstrom": {"Si131": 1.671, "Hf19": 2.051, "Hf8": 2.259}, "bond_angles_degrees": [98.8, 111.5, 142.6], "iao_charge": -1.06}], "new_bonds_angstrom": {"Hf8–N226": 2.26, "Hf9–O100": 2.71, "Hf19–N226": 2.05, "Si131–N226": 1.67}, "largest_move_of_a_host_atom_angstrom": {"within 5 Å": 0.47, "beyond": 0.39}, "localised_orbitals": [{"eV": 0.18, "spin": "both", "filling": 1.0, "share_on_the_near_atoms": 0.62, "largest_shares": {"N226": 0.39, "O43": 0.08, "O97": 0.07}}, {"eV": 0.61, "spin": "both", "filling": 1.0, "share_on_the_near_atoms": 0.93, "largest_shares": {"N226": 0.63}}], "included_correction_for_periodic_images_eV": 0.05, "near_atoms_angstrom": {"N226": [0.08, -0.02, -0.17], "Si131": [-0.37, 0.27, 1.41], "Hf19": [1.7, 1.11, -0.71], "Hf8": [-0.75, -0.44, -2.23], "O83": [-1.47, 1.53, 1.33], "O61": [-1.01, -0.91, 2.34], "O76": [0.71, 0.97, 2.44], "O100": [1.31, 0.04, -2.54], "O193": [-1.84, 1.17, -1.87], "O47": [0.39, 2.75, -0.88], "O91": [-1.82, -1.94, -1.26], "O209": [2.73, 1.1, 0.94], "O177": [1.2, -2.9, -0.61], "Hf23": [-1.63, 2.77, -0.56], "Si148": [2.32, 0.92, 2.48], "O198": [3.41, -0.35, -1.07], "Hf25": [2.18, -1.91, -2.26]}}], "higher_forms_with_the_passivant": {"charge +1": {"HSE06": [{"eV_higher": 0.07, "net_spin_moment_mu_B": 0, "new_bonds_angstrom": {"Hf19–N226": 2.0, "Si131–O209": 1.67, "Si148–N226": 1.71, "O209–N226": 1.53}, "broken_bonds_angstrom": {"Si148–O209": 2.54}}], "r²SCAN": [{"eV_higher": 0.07, "net_spin_moment_mu_B": 0, "new_bonds_angstrom": {"Hf19–N226": 2.01, "Si131–O209": 1.67, "Si148–N226": 1.71, "O209–N226": 1.57}, "broken_bonds_angstrom": {"Si148–O209": 2.55}}, {"eV_higher": 0.35, "net_spin_moment_mu_B": 0, "new_bonds_angstrom": {"Hf9–O100": 2.34, "Hf14–O50": 2.26, "Hf19–N226": 2.16, "Hf39–O105": 2.3, "Si131–N226": 1.76, "O193–N226": 1.52}, "broken_bonds_angstrom": {"Hf9–O204": 3.06, "Hf11–O69": 3.38, "Hf20–O50": 3.16, "Hf28–O89": 3.18, "Hf34–O193": 2.9}}, {"eV_higher": 0.41, "net_spin_moment_mu_B": 0, "new_bonds_angstrom": {"Hf19–O48": 2.23, "Hf19–N226": 2.12, "O44–Si136": 1.7, "O48–N226": 1.55, "Si131–N226": 1.7}, "broken_bonds_angstrom": {"Hf40–O207": 2.85, "O48–Si136": 3.52}}, {"eV_higher": 0.49, "net_spin_moment_mu_B": 2, "new_bonds_angstrom": {"Hf19–N226": 2.27, "Hf39–O105": 2.22, "Si131–N226": 1.77}, "broken_bonds_angstrom": {"Hf28–O89": 3.24}}, {"eV_higher": 1.02, "net_spin_moment_mu_B": 0, "new_bonds_angstrom": {"Hf19–N226": 2.2, "Si131–N226": 1.79, "Si148–N226": 1.81, "O209–N226": 1.54}, "broken_bonds_angstrom": {"Si148–O209": 2.39}}]}}, "charges_tried_and_not_held_with_the_passivant": {"r²SCAN": {"+5": "the charge or a change of bonds went elsewhere in the stack", "+3": "a hole lay in the stack's own filled states, wholly or in part", "−2": "an electron lay in the stack's own empty states, wholly or in part", "−3": "an electron lay in the stack's own empty states, wholly or in part"}}, "run_times": ["r²SCAN relaxation in our DFT code, 41 runs (224 to 225 atoms): 96 to 1,913 s each on 16 vCPUs (AMD EPYC, AMD EPYC 9755, AMD EPYC 9R45, Intel Xeon).", "search of the defect's forms with the learned potential PET-MAD, 4 runs (224 to 225 atoms): 227 to 383 s each on 16 vCPUs (AMD EPYC, Intel Xeon).", "r²SCAN single point with a search for lower states in our DFT code, 8 runs (224 to 225 atoms): 202 to 656 s each on 16 vCPUs (AMD EPYC, Intel Xeon).", "r²SCAN rough single points on the proposed forms in our DFT code, 5 runs (224 to 225 atoms): 49 to 288 s each on 16 vCPUs (AMD EPYC, AMD EPYC 9755).", "relaxations with a learned potential, and not DFT, 14 runs (224 to 225 atoms): 6 to 15 s each on one shared H100.", "HSE06 relaxation in our DFT code, 8 runs (224 to 225 atoms): 401 to 2,430 s each on 16 vCPUs (AMD EPYC, AMD EPYC 9755, Intel Xeon).", "HSE06 single point with a search for lower states in our DFT code (225 atoms): 48 s on one H200.", "HSE06 relaxation in our DFT code, 3 runs (224 to 225 atoms): 945 to 1,376 s each on 32 vCPUs (AMD EPYC, Intel Xeon).", "HSE06 relaxation in our DFT code (224 atoms): 73 s on one H200.", "HSE06 single point with a search for lower states in our DFT code, 8 runs (224 to 225 atoms): 896 to 1,534 s each on 32 vCPUs (AMD EPYC, Intel Xeon).", "HSE06 relaxation in our DFT code, 5 runs (225 atoms): 45 to 90 s each on one H100.", "r²SCAN relaxation in our DFT code, 5 runs (225 atoms): 15 to 30 s each on one H100.", "HSE06 single point with a search for lower states in our DFT code, 2 runs (225 atoms): 47 to 49 s each on one H100.", "r²SCAN single point with a search for lower states in our DFT code (224 atoms): 15 s on one H100.", "HISS single point with a search for lower states in our DFT code, 4 runs (224 to 225 atoms): 58 to 81 s each on one H200.", "TASK single point with a search for lower states in our DFT code, 8 runs (224 to 225 atoms): 191 to 1,181 s each on 16 vCPUs (AMD EPYC, Intel Xeon).", "HISS single point with a search for lower states in our DFT code, 7 runs (225 atoms): 60 to 116 s each on one H100.", "TASK single point with a search for lower states in our DFT code, 3 runs (225 atoms): 15 to 22 s each on one H100."]}